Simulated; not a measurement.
{"material": "La(111) on HfC(001) (rock salt structure)", "family": "metal films on conducting carbides and nitrides", "design": {"metal": "La(111)", "substrate": "HfC(001)"}, "interface": "La(111) on HfC(001) (rock salt structure)", "metal_structure": "fcc", "model": "A clean film on a clean face, at 0 K. It is strained to a common cell with at least six of its atoms to a layer, and never to a smaller one or a multiple of that, even where the two lattices match, so it usually meets the face at many different sites. The work of adhesion is the work to part them, or twice the metal's surface energy if that is less. The contact angle follows from it by the Young–Dupré equation.", "method": "r²SCAN+rVV10 with PAW at 450 eV, in the DFT code. The learned potential PET-MAD searched for the face's reconstruction and the film's placing, and DFT relaxed the lowest that it found, with the ceramic's lower half held and the film's outer layers rigid. There is no dipole correction. Each material's crystal and surface energy, and an insulator's band edges, were calculated once beforehand, and aren't among this design's timed runs.", "check_against_measurements": {"summary": "The work of adhesion was compared with published wetting, mostly read at second hand (Samsonov 1980, Xiao 1996, Nicholas 1998, Frage 2002, and others). Nearly all is of liquid drops, whose works were divided by 0.78, the median ratio of the liquids' measured tensions to the calculated surface energies. Only six pairs on these crystals were scored, too few for a verdict. Changes between Ag, Cu, Co and Ni on TiN were 0.89 J/m² off, against 1.68 for predicting none. The one change of substrate was 2.7 J/m² off, against a single doubtful angle for Co on ZrN, so the least change is supported only for a change of metal. On TiN and TiC, Ag, Cu, Co and Sn came out 0.5 to 1.2 J/m² too high. Pairs that reacted in the laboratory or were disputed were left out, though some are allowed here, such as Co on TiC. The angle was not scored, and the height is unchecked. Those six are all on the rock salt structure. Two that were found later, Cu on Mo₂C and Ag on Ti₂SnC, were missed by 0.1 and 0.2 J/m². The second was calculated to wet fully, so its value is just twice silver's surface energy. The other structures are unchecked, as are films of Sb, Bi and compounds.", "properties": {"work of adhesion": {"bar": "missed, with an error in a change of 1.30 J/m² where at most 0.45 was allowed, on 4 independent changes where 8 were needed", "least_change_taken_as_resolved": "1.5 J/m²"}}}, "work_of_adhesion_J_per_m2": 1.7, "work_to_part_J_per_m2": 2.13, "work_to_part_before_sides_relax_J_per_m2": 2.48, "work_to_part_by_PET_MAD_J_per_m2": 1.99, "given_back_as_sides_relax_J_per_m2": {"film": 0.27, "ceramic": 0.08}, "contact_angle_degrees": 0, "metal_surface_energy_J_per_m2": 0.85, "ceramic_surface_energy_mean_of_both_faces_J_per_m2": 2.18, "first_layer_above_highest_ceramic_atom_angstrom": 2.55, "first_layer_to_nearest_ceramic_atom": {"La–C": {"least_angstrom": 2.57, "mean_angstrom": 2.67, "film_atoms": 7, "film_atoms_near_the_least": 7, "near_means_within_angstrom": 0.35}, "La–Hf": {"least_angstrom": 3.28, "mean_angstrom": 3.41, "film_atoms": 7, "film_atoms_near_the_least": 7, "near_means_within_angstrom": 0.35}}, "in_the_top_angstrom_of_a_cell_of_the_bare_face": "1 C and 1 Hf", "area_angstrom2": 85.8, "film_principal_strains": [0.0222, 0.0117], "angle_as_laid_between_film_shortest_in_plane_bond_and_face_shortest_repeat_degrees": 0.0, "k_mesh": [4, 2, 1], "structure_relaxed_by_PET_MAD": {"cell_angstrom": [[-6.548, 0.0, 0.0], [-3.274, -13.096, 0.0], [0.0, 0.0, 29.525]], "elements": ["C", "C", "C", "C", "C", "C", "C", "C", "Hf", "Hf", "Hf", "Hf", "Hf", "Hf", "Hf", "Hf", "C", "C", "C", "C", "C", "C", "C", "C", "Hf", "Hf", "Hf", "Hf", "Hf", "Hf", "Hf", "Hf", "C", "C", "C", "C", "C", "C", "C", "C", "Hf", "Hf", "Hf", "Hf", "Hf", "Hf", "Hf", "Hf", "C", "C", "C", "C", "C", "C", "C", "C", "Hf", "Hf", "Hf", "Hf", "Hf", "Hf", "Hf", "Hf", "La", "La", "La", "La", "La", "La", "La", "La", "La", "La", "La", "La", "La", "La", "La", "La", "La", "La", "La", "La", "La", "La", "La", "La", "La", "La", "La", "La"], "positions_angstrom": [[-4.911, -8.186, 5.5], [-4.911, -4.912, 5.5], [-4.911, -1.638, 5.5], [-8.185, -8.186, 5.5], [-1.637, -4.912, 5.5], [-1.637, -1.638, 5.5], [-4.911, -11.46, 5.5], [-8.185, -11.46, 5.5], [-6.548, -9.822, 5.581], [-6.548, -6.548, 5.581], [-6.548, -3.274, 5.581], [-3.274, -9.822, 5.581], [-3.274, -6.548, 5.581], [-3.274, -3.274, 5.581], [-6.548, -13.096, 5.581], [-3.274, -13.096, 5.581], [-6.548, -9.822, 7.819], [-6.548, -6.548, 7.819], [-6.548, -3.274, 7.819], [-3.274, -9.822, 7.819], [-3.274, -6.548, 7.819], [-3.274, -3.274, 7.819], [-3.274, 0.0, 7.819], [0.0, 0.0, 7.819], [-4.911, -8.185, 7.819], [-4.911, -4.911, 7.819], [-4.911, -1.637, 7.819], [-8.185, -8.185, 7.819], [-1.637, -4.911, 7.819], [-1.637, -1.637, 7.819], [-4.911, -11.459, 7.819], [-8.185, -11.459, 7.819], [-4.913, -8.187, 10.144], [-4.912, -4.913, 10.161], [-4.91, -1.638, 10.163], [-8.182, -8.187, 10.145], [-1.636, -4.914, 10.162], [-1.637, -1.639, 10.162], [-4.912, -11.46, 10.144], [-8.183, -11.459, 10.144], [-6.546, -9.82, 10.082], [-6.546, -6.544, 10.101], [-6.546, -3.273, 10.113], [-3.271, -9.82, 10.086], [-3.272, -6.544, 10.096], [-3.272, -3.271, 10.111], [-3.271, -0.002, 10.102], [0.002, -0.003, 10.098], [-6.544, -9.822, 12.568], [-6.545, -6.56, 12.558], [-6.543, -3.277, 12.528], [-3.269, -9.821, 12.473], [-3.272, -6.552, 12.492], [-3.27, -3.27, 12.523], [-6.544, -13.086, 12.534], [-3.269, -13.09, 12.498], [-4.902, -8.192, 12.318], [-4.904, -4.922, 12.35], [-4.912, -1.624, 12.355], [-8.188, -8.19, 12.322], [-1.64, -4.924, 12.353], [-1.632, -1.627, 12.353], [-4.9, -11.448, 12.317], [-8.19, -11.448, 12.317], [-6.598, -3.831, 15.138], [-9.886, -2.795, 15.155], [-6.623, -0.192, 15.16], [-6.591, -7.698, 15.145], [-9.875, -6.445, 15.163], [-13.134, -12.133, 15.091], [-9.843, -9.828, 15.098], [-8.014, -4.35, 17.962], [-4.76, -2.104, 18.008], [-8.0, -0.554, 17.972], [-8.241, -7.935, 18.41], [-11.345, -5.896, 17.954], [-8.136, -11.526, 18.184], [-11.365, -9.792, 17.858], [-12.604, -4.104, 21.005], [-9.33, -2.233, 21.005], [-6.056, -0.362, 21.005], [-12.604, -7.845, 21.005], [-9.33, -5.974, 21.005], [-12.604, -11.587, 21.005], [-9.33, -9.716, 21.005], [-8.239, -4.104, 24.025], [-11.513, -2.233, 24.025], [-8.239, -0.362, 24.025], [-8.239, -7.845, 24.025], [-11.513, -5.974, 24.025], [-14.787, -11.587, 24.025], [-11.513, -9.716, 24.025]]}, "structure_relaxed_by_DFT": {"cell_angstrom": [[-6.548, 0.0, 0.0], [-3.274, -13.096, 0.0], [0.0, 0.0, 29.525]], "elements": ["C", "C", "C", "C", "C", "C", "C", "C", "Hf", "Hf", "Hf", "Hf", "Hf", "Hf", "Hf", "Hf", "C", "C", "C", "C", "C", "C", "C", "C", "Hf", "Hf", "Hf", "Hf", "Hf", "Hf", "Hf", "Hf", "C", "C", "C", "C", "C", "C", "C", "C", "Hf", "Hf", "Hf", "Hf", "Hf", "Hf", "Hf", "Hf", "C", "C", "C", "C", "C", "C", "C", "C", "Hf", "Hf", "Hf", "Hf", "Hf", "Hf", "Hf", "Hf", "La", "La", "La", "La", "La", "La", "La", "La", "La", "La", "La", "La", "La", "La", "La", "La", "La", "La", "La", "La", "La", "La", "La", "La", "La", "La", "La", "La"], "positions_angstrom": [[-4.911, -8.186, 5.5], [-4.911, -4.912, 5.5], [-4.911, -1.638, 5.5], [-8.185, -8.186, 5.5], [-1.637, -4.912, 5.5], [-1.637, -1.638, 5.5], [-4.911, -11.46, 5.5], [-8.185, -11.46, 5.5], [-6.548, -9.822, 5.581], [-6.548, -6.548, 5.581], [-6.548, -3.274, 5.581], [-3.274, -9.822, 5.581], [-3.274, -6.548, 5.581], [-3.274, -3.274, 5.581], [-6.548, -13.096, 5.581], [-3.274, -13.096, 5.581], [-6.548, -9.822, 7.819], [-6.548, -6.548, 7.819], [-6.548, -3.274, 7.819], [-3.274, -9.822, 7.819], [-3.274, -6.548, 7.819], [-3.274, -3.274, 7.819], [-3.274, 0.0, 7.819], [0.0, 0.0, 7.819], [-4.911, -8.185, 7.819], [-4.911, -4.911, 7.819], [-4.911, -1.637, 7.819], [-8.185, -8.185, 7.819], [-1.637, -4.911, 7.819], [-1.637, -1.637, 7.819], [-4.911, -11.459, 7.819], [-8.185, -11.459, 7.819], [-4.915, -8.185, 10.135], [-4.913, -4.911, 10.148], [-4.908, -1.637, 10.147], [-8.183, -8.184, 10.133], [-1.634, -4.912, 10.148], [-1.638, -1.637, 10.147], [-4.914, -11.46, 10.134], [-8.184, -11.46, 10.132], [-6.549, -9.822, 10.089], [-6.548, -6.549, 10.097], [-6.548, -3.278, 10.108], [-3.275, -9.822, 10.091], [-3.274, -6.544, 10.103], [-3.274, -3.27, 10.108], [-3.274, 0.001, 10.097], [-0.0, -0.005, 10.102], [-6.551, -9.823, 12.548], [-6.544, -6.56, 12.564], [-6.542, -3.28, 12.526], [-3.275, -9.823, 12.487], [-3.275, -6.547, 12.492], [-3.268, -3.268, 12.526], [-6.544, -13.084, 12.56], [-3.273, -13.098, 12.492], [-4.908, -8.197, 12.336], [-4.909, -4.918, 12.361], [-4.918, -1.627, 12.361], [-8.196, -8.195, 12.331], [-1.643, -4.922, 12.362], [-1.636, -1.631, 12.359], [-4.908, -11.449, 12.335], [-8.196, -11.451, 12.33], [-6.587, -3.81, 15.13], [-9.849, -2.744, 15.125], [-6.585, -0.18, 15.096], [-6.609, -7.644, 15.15], [-9.85, -6.389, 15.092], [-13.15, -12.014, 15.136], [-9.756, -9.835, 15.053], [-7.936, -4.306, 18.13], [-4.735, -2.2, 18.165], [-7.996, -0.51, 18.064], [-8.146, -7.95, 18.274], [-11.252, -5.904, 18.068], [-8.108, -11.605, 18.307], [-11.323, -9.771, 17.971], [-12.629, -4.1, 21.162], [-9.355, -2.229, 21.162], [-6.081, -0.358, 21.162], [-12.629, -7.842, 21.162], [-9.355, -5.971, 21.162], [-12.629, -11.584, 21.162], [-9.355, -9.713, 21.162], [-8.264, -4.1, 24.182], [-11.538, -2.229, 24.182], [-8.264, -0.358, 24.182], [-8.264, -7.842, 24.182], [-11.538, -5.971, 24.182], [-14.812, -11.584, 24.182], [-11.538, -9.713, 24.182]]}, "work_of_adhesion_is_capped": "The calculated work to part is larger than the metal's own work of cohesion, so the work of adhesion is the latter. The work to part is the interface's, and a margin of under about 0.1 J/m² doesn't settle which would break first.", "notes_on_the_results": {"warnings": ["Relaxed from where they part, the two sides would give 2.24 J/m². The work to part is less, since a side lies lower when it's relaxed as it was first made."]}, "run_times": ["search of a film's placings with PET-MAD (92 atoms): 48 s on 16 vCPUs (Intel Xeon).", "r²SCAN+rVV10 relaxation of a slab, 5 runs (28 to 92 atoms): 41 to 360 s each on 16 vCPUs (AMD EPYC, Intel Xeon)."]}